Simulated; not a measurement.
{"formula": "LiBa4Ga5Se12", "space_group": "P-42_1c", "property": "the gap and the moments in a hybrid functional", "method": {"name": "a hybrid functional, starting from the crystal as relaxed in r²SCAN+rVV10", "program": "dft", "settings": {"hybrid": "B3LYP"}, "run_in": "B3LYP", "as_run": ["The DFT code calculated the crystal as relaxed in r²SCAN+rVV10, with no atom moved, in B3LYP, which has 20% exact exchange at every range, with parameters fitted to molecules."], "in_general": "Bands and any moments are made self-consistent in the hybrid from the ground state's magnetic order, with atoms held and without spin–orbit coupling. The less a crystal screens, the more exact exchange it needs. In our tests against 125 nonmagnetic solids' measured gaps, HSE06 was mostly nearer where PBE0 gave under 5 eV, which averaged 0.5 too wide. PBE0 was nearer above. Beyond 6.5 eV both fell short. The DFT code gives the levels and the moments, and our own scripts find the band edges among them."}, "notes": ["The DFT code calculated the crystal as relaxed in r²SCAN+rVV10, with no atom moved, in B3LYP, which has 20% exact exchange at every range, with parameters fitted to molecules."], "structure": {"cell": {"a": 13.612, "c": 6.525}, "sites": [["Li", "2a", 0, 0, 0], ["Ba", "8e", 0.0209, 0.3062, 0.0498], ["Ga", "2b", 0, 0, 0.5], ["Ga", "8e", 0.1431, 0.7557, 0.5527], ["Se", "8e", 0.0136, 0.6418, 0.5485], ["Se", "8e", 0.095, 0.9032, 0.7355], ["Se", "8e", 0.197, 0.7938, 0.2099]], "relaxed_in": "r²SCAN+rVV10", "starting_structure": "a measured one from the Crystallography Open Database"}, "values": {"band_gap_by_B3LYP_in_eV": 3.23}, "notes_on_the_results": {"notes": ["Band gap (B3LYP): 3.23 eV, direct, at Γ. r²SCAN+rVV10's own gap is 2.43 eV, and direct."]}, "run_times": {"this_calculation": ["B3LYP single point with band energies (44 atoms, 4 k-points, bands at 6 k-points): 2.8 min on 32 vCPUs (AMD EPYC)."]}}